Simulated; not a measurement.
{"formula": "BaPd", "space_group": "Cmcm", "property": "electron–phonon coupling and superconductivity", "method": {"name": "Harmonic phonons and their coupling to the electrons by linear response in r²SCAN, without spin–orbit coupling, and then the isotropic Eliashberg equations, with an assumed μ* of 0.13, the conventional value (arXiv:cond-mat/9604124), which we take at the phonons' root mean square energy", "program": "dft", "known_error": "In our tests on 39 superconductors it gave 0.3 to 5.5 times the measured transition temperature, and typically 1.3 times, on 20 its λ was typically 1.5 times the value inferred from experiment, and a few metals that hardly superconduct, or don't, got transitions of up to 12 K."}, "notes": ["The mesh of phonons stands for a supercell 12 Å wide. The electrons' smearing of 0.4 eV, with which the phonons were calculated, can hide a weak charge-density wave. For the sums over the Fermi surface, the phonons and their coupling were interpolated onto a much denser mesh.", "A transition temperature of zero means that none was found down to 0.1 K.", "The remaining notes are on the crystal's structure and ground state.", "A real form can lie above another if it is made at high pressure or temperature. DFT can also misrank two forms, as r²SCAN puts rutile above anatase, and hcp Co above bcc."], "caution": "Some of these results are doubtful; see the notes after them.", "values": {"electron_phonon_coupling_lambda": 0.09, "lambda_by_the_element_that_moves": {"Ba": 0.04, "Pd": 0.05}, "three_lowest_branches_share_of_lambda_percent": 42, "most_strongly_coupled_share_of_the_zone_that_gives_half_of_lambda_percent": 18, "superconducting_temperature_K": 0.0, "superconducting_temperature_at_other_mu_star_K": {"0.10": 0, "0.16": 0}, "superconducting_temperature_anisotropic_K": 0.0, "sommerfeld_coefficient_with_phonon_enhancement_mJ_per_K2_per_mol_of_formula_units": 0.73, "states_of_both_spins_at_fermi_level_per_eV_per_atom": 0.14, "plasma_energy_eV": 1.6, "root_mean_square_fermi_speed_1e6_m_per_s": 0.46, "coupling_weighted_logarithmic_mean_phonon_energy_meV": 7.3, "coupling_weighted_root_mean_square_phonon_energy_meV": 8.1, "lambda_times_mean_square_phonon_energy_meV2": 6.1, "phonon_energy_below_which_half_of_lambda_lies_meV": 7.3, "highest_phonon_energy_meV": 15}, "structure": {"cell": {"a": 4.426, "b": 11.829, "c": 4.679}, "sites": [["Ba", "4c", 0, 0.1376, 0.25], ["Pd", "4c", 0, 0.431, 0.25]], "relaxed_in": "r²SCAN", "starting_structure": "a calculated one from the Materials Project"}, "ground_state": {"method": "r²SCAN", "program": "dft", "energy_above_hull_meV_per_atom": 9, "magnetic_order": "none"}, "notes_on_the_results": {"notes": ["With an eighth of the points on the mesh for the Fermi surface, λ comes out 2% higher. The full mesh's density of states is within 3% of the converged one. The phonons' own mesh wasn't refined. The phonons were calculated directly at none of the wavevectors that would double the primitive cell, so an instability there could be missed.", "The remaining notes are on the crystal's structure and ground state.", "The crystal lies 9 meV per atom above another structure of this formula, one from the Materials Project in space group P6_3/mmc."]}, "run_times": {"this_property": ["r²SCAN single point (4 atoms, 72 k-points): 5 s on 4 vCPUs (AMD EPYC).", "r²SCAN relaxation (4 atoms, 320 k-points, 4 steps): 12 s on 4 vCPUs (AMD EPYC).", "r²SCAN relaxation (4 atoms, 1,728 k-points, 4 steps): 19 s on 16 vCPUs (AMD EPYC).", "r²SCAN DFPT electron–phonon coupling with its ground state, Boltzmann resistivity and Eliashberg equations (4 atoms, 405 k-points, 15-point q-mesh, 7,680-point fine k- and q-mesh): 29 min on 60 vCPUs (AMD EPYC).", "Together these used 29 vCPU-hours."]}}